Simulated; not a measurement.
{"formula": "TmAgSe2", "space_group": "P2_12_12_1", "property": "point defect", "of": {"defect": "interstitial Ag"}, "method": {"name": "DD-RSH-CAM supercell at one k-point, with the atoms held where r²SCAN left them after a search in PBEsol, and corrected for its size", "program": "VASP 6.6.1, with our DFT code for the band gap and the permittivities, and pydefect 0.10.1 for the correction"}, "notes": ["Charges from +3 to −1 were calculated, in a supercell of 64 atoms whose images lie 10.8 Å apart. There, at one mean-value k-point, away from Γ, VASP relaxed ten defect structures with PBEsol, and then, with r²SCAN, the best at each charge that the defect held. A relaxation stops, often at its first step in the second functional, once it is predicted to gain under 4 meV more in the first or 8 meV in the second, and that gain is counted. One that runs out of steps may have up to 50 meV left. The size correction (after Kumagai and Oba) uses a static permittivity of 14.7 to 17.6 by axis.", "Where Ag has a partly filled d or f shell, its levels are less sure, since its structures and spins come from semilocal functionals, and a hybrid too can misplace such a shell.", "Only its likeliest places were calculated, so a lower one may have been missed. Only the nearest neighbours are listed, so longer bonds may be left out.", "A shallow level's depth isn't the hybrid's own, since the model takes its mass and permittivity from the study in r²SCAN.", "The remaining notes are on the crystal's structure and ground state.", "Tm is calculated as trivalent, with its 4f electrons held in the core, so their moment and levels are left out. Its PAW file is pslibrary's, regenerated with an added f projector that was set by agreement with VASP.", "Tm's empty 4f level may really lie below the conduction band, and narrow the gap.", "r²SCAN puts Cu's and Ag's filled d levels too high, so such a compound's gap is typically 0.6 to 1.1 eV too narrow, and can close."], "structure": {"cell": {"a": 4.169, "b": 6.803, "c": 13.614}, "sites": [["Ag", "4a", 0.0122, 0.208, 0.3761], ["Tm", "4a", 0.2275, 0.7098, 0.3715], ["Se", "4a", 0.2271, 0.585, 0.7258], ["Se", "4a", 0.2324, 0.9846, 0.5276]], "relaxed_in": "r²SCAN", "starting_structure": "a calculated one from the Materials Project"}, "values": {"host_band_gap_eV": 2.29, "stable_charges": [1, 0], "transition_levels": [{"charges": "+1/0", "above_valence_band_eV": 2.25, "below_conduction_band_eV": 0.04, "kind": "shallow donor"}]}, "ground_state": {"method": "r²SCAN", "program": "our DFT code", "energy_above_hull_meV_per_atom": 5, "magnetic_order_without_4f_moments": "none"}, "notes_on_the_results": {"notes": ["VASP then ran DD-RSH-CAM on three of the defect's structures and on the perfect cell, with the atoms held. Those are the states that were stable in r²SCAN or might become so, with any other spin that lay lowest in PBEsol but that neither of the two could hold, and the hybrid hasn't tested any other charge. The valence-band top is the perfect cell's highest level, moved by r²SCAN's step from its k-point to the true top, and the gap of 2.3 eV is DD-RSH-CAM's by our DFT code. The 4f electrons of Tm are held in the core, so any band edge, level or trapping that they would bring is left out. DD-RSH-CAM's share of exact exchange falls from 100% at short range to 13% at long range, which is the inverse of the crystal's electronic permittivity, and is half way between at 0.4 Å.", "As the Fermi level rises through the gap, the defect's charge goes from +1 to 0. (+1/0) is shallow: no deeper state of its electron was found, and a hydrogen-like model with a calculated band mass of 0.81 free-electron masses binds it by roughly 0.041 eV. No negative state was found to be stable in the gap (though the crossing (+1/−1) lies only 0.19 eV inside the conduction band).", "Counting from the valence-band top, the study from r²SCAN's energies, in HSE06's gap of 2.1 eV, has (+1/0) shallow, about 0.041 eV from the conduction-band bottom by a hydrogen-like model.", "At a charge of +1, it has 4 Se at 2.64 to 2.87 Å and 3 Ag at 2.81 to 2.98 Å, and one Ag atom has moved 1.3 Å away from it.", "The remaining notes are on the crystal's structure and ground state.", "The crystal lies 5 meV per atom above another structure of this formula, one built by analogy with a form of TmAgTe₂, in space group P-42_1m."], "on_the_method": {"known_error": "This sort of defect wasn't checked systematically, but donors' levels deeper than 0.1 eV were 0.4 eV from measured ones on average, and anion vacancies' 0.2 eV."}}, "run_times": {"this_property": ["Our DFT code, r²SCAN DFPT permittivity and Born charges with their ground state (16 atoms, 48 k-points, 960-point k-mesh for the field's response in a reduced basis): 12 min on 16 vCPUs (Intel Xeon).", "Our DFT code, RPA@r²SCAN dielectric matrix at one q-point with its ground state (16 atoms, 2 k-points, 1,611 empty bands, 150 eV screening cutoff): 63 s on 16 vCPUs (Intel Xeon).", "Our DFT code, DD-RSH-CAM single point (16 atoms, 24 k-points): 4.7 min on 16 vCPUs (Intel Xeon).", "Our DFT code, DD-RSH-CAM's screened stand-in single point with band energies (16 atoms, 24 k-points, bands at 2 k-points): 4.2 min on 16 vCPUs (Intel Xeon).", "Our DFT code, r²SCAN single point (16 atoms, 24 k-points): 23 s on 4 vCPUs (AMD EPYC).", "Our DFT code, HSE06 single point with band energies (16 atoms, 24 k-points, bands at 2 k-points): 3.6 min on 16 vCPUs (AMD EPYC).", "Our DFT code, r²SCAN single point with band energies (16 atoms, 64 k-points, bands at 4 k-points): 29 s on 4 vCPUs (AMD EPYC).", "Our DFT code, r²SCAN DFPT Γ-point phonons, permittivity and Born charges with their ground state (16 atoms, 48 k-points, 960-point k-mesh for the field's response in a reduced basis): 4.7 min on one H100 GPU.", "pydefect, finite-size charge corrections, 12 runs: 2 to 3 s each on 4 vCPUs, summing to 33 s.", "Its runs, timed or not, include those on the perfect crystal, and the semilocal search for the defect's structures."]}}